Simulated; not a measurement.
{"formula": "TiTeS", "space_group": "R-3m", "property": "band gap", "method": {"name": "HSE06, without phonons or spin–orbit coupling, but for the values that name the coupling", "program": "dft", "known_error": "In our tests HSE06 closed several narrow gaps, of up to 0.3 eV, and an optical one of 0.75 eV. A zero can also be false where the real crystal has a lower symmetry."}, "notes": ["The calculation keeps the crystal's symmetry, so it could miss a gap that needs orbitals or charges to order, or atoms to pair."], "values": {"band_gap_eV": 0.0, "band_gap_with_spin_orbit_eV": 0.0}, "structure": {"cell": {"a": 3.589, "c": 38.314}, "sites": [["Ti", "6c", 0, 0, 0.0706], ["Te", "6c", 0, 0, 0.2139], ["S", "6c", 0, 0, 0.3723]], "relaxed_in": "r²SCAN+rVV10", "starting_structure": "a calculated one from the Alexandria database"}, "ground_state": {"method": "r²SCAN+rVV10", "program": "dft", "energy_above_hull_meV_per_atom": 20, "band_gap_eV": 0.0, "band_gap_with_spin_orbit_eV": 0.0, "magnetic_order": "none"}, "notes_on_the_results": {"notes": ["The valence and conduction bands overlap, by at least 0.21 eV.", "When HSE06 is made self-consistent with spin–orbit coupling, any gap is still under 0.05 eV.", "The remaining notes are on the crystal's structure and ground state.", "The crystal's relaxation began in space group C2/m with 6 atoms in the primitive cell, and ended within 0.03 Å of the higher symmetry of space group R-3m."]}, "run_times": {"this_property": ["HSE06 single point with band energies (6 atoms, 128 k-points, bands at 1 k-point): 17 s on 16 vCPUs (AMD EPYC).", "HSE06 single point (6 atoms, 128 k-points): 13 s on 16 vCPUs (AMD EPYC).", "HSE06+SOC single point (6 atoms, 128 k-points): 2.4 min on 16 vCPUs (AMD EPYC).", "Together these used 47 vCPU-minutes."]}}